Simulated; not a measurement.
{"formula": "CuPtWO6", "space_group": "Pc", "property": "magnetic ground state among collinear orders", "method": {"name": "r²SCAN", "program": "dft", "known_error": "On insulators without a U in our tests, it told rightly whether a magnet has a net moment or is an antiferromagnet in 124 of 135, missed measured ordered moments by 0.4 μB on average, and gave an order to 9 of 22 that really have none. Its competing phases and elements may have used any of our builds. Put on one zero, their energies agreed within 0.13 meV per atom in nine of ten, but about one magnetic run in fifty ended in another state."}, "notes": ["The moments are spins alone, and a site's is that within a sphere whose radius is about 0.4 of its atom's shortest bond.", "A label such as O2 counts that element's sites, in the structure's order.", "The values with spin–orbit coupling rest on a further run, with no atom moved and the spins started along c. All the others leave it out.", "r²SCAN binds monovalent Cu in oxides too weakly against divalent Cu and the metal, by about 0.1 eV for each Cu atom in our test against measurement. So it makes Cu₂O unstable against CuO and Cu, though the real one is stable."], "caution": "Some of these results are doubtful; see the notes after them.", "structure": {"cell": {"a": 4.621, "b": 4.636, "c": 10.144, "beta": 115.64}, "sites": [["Cu", "2a", 0, 0.2492, 0], ["Pt", "2a", 0.327, 0.2639, 0.3313], ["W", "2a", 0.6672, 0.2405, 0.6696], ["O", "2a", 0.0218, 0.4287, 0.8265], ["O", "2a", 0.3203, 0.0577, 0.5046], ["O", "2a", 0.3798, 0.4722, 0.172], ["O", "2a", 0.6087, 0.029, 0.8116], ["O", "2a", 0.6977, 0.4315, 0.5063], ["O", "2a", 0.9665, 0.0673, 0.164]], "relaxed_in": "r²SCAN", "starting_structure": "a calculated one from the Alexandria database"}, "values": {"magnetic_order": "antiferromagnetic", "kind_of_order_is_decided_in_this_method": true, "net_moment_μB_per_formula_unit": 0.0, "site_moments_μB": {"Cu": [0.66, -0.66], "O2": [0.03, -0.03], "O4": [0.03, -0.03], "O1": [0.07, -0.07], "O6": [0.09, -0.09]}, "with_spin_orbit": {"sizes_of_spin_moments_μB": {"Cu": 0.66}}, "without_it_on_the_same_k_points": {"sizes_of_spin_moments_μB": {"Cu": 0.66}}, "list_of_orders_from_another_structure_or_filling": [{"order": "the ground state's order (spins opposed in half of the Cu–Cu pairs at 4.64 Å and half at 5.60 Å)", "energy_meV_per_magnetic_atom": -7.2}, {"order": "parallel spins", "energy_meV_per_magnetic_atom": 0}, {"order": "spins opposed in all of the Cu–Cu pairs at 4.64 Å and half at 5.60 Å", "energy_meV_per_magnetic_atom": 2.9}, {"order": "spins opposed in none of the Cu–Cu pairs at 4.64 Å and half at 5.60 Å", "energy_meV_per_magnetic_atom": 6.4}]}, "ground_state": {"method": "r²SCAN", "program": "dft", "energy_above_hull_meV_per_atom": 71}, "notes_on_the_results": {"notes": ["By their coarse meshes of k-points, the list's energies can be several meV off.", "The runs in the list of orders had another structure, spin state or filling of the orbitals than the ground state, so their energies don't measure the coupling of its spins.", "The crystal's relaxation began in space group P4_2nm with 18 atoms in the primitive cell, and didn't keep that symmetry.", "Spins are parallel out to 4.62 Å, and opposed in all of the Cu–Cu pairs at 4.64 Å and in half at 5.58 Å. The spins form (010) layers 2.3 Å apart, two up and two down. In the usual tetragonal axes of the undistorted crystal, they are (100) layers.", "This is the lowest state found from 13 collinear starts. The list's distances and energies, per Cu, are from rougher runs with fewer k-points, on the structure to which parallel spins first relaxed. With the two compared states relaxed and with the full k-points, this state lies 4.8 meV per Cu below parallel spins. The list leaves out further states, from +11.5 up. In the list, the state at 0 is a metal.", "Parallel spins gain 65 meV per Cu by a distortion that changes the crystal's symmetry, to which an opposed order led, and the comparison allows for that.", "Without a U, the gap in r²SCAN of a compound with moments on an open d shell can be several times too narrow."]}}